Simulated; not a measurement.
{"layers_of": "CH", "formula": "CH", "series": "Only the coverage changes.", "face": "ZrSi₂(021)", "about": "Part of a network of reactions for the thermal atomic layer deposition of ZrSi2 on itself. The slab was cut from the crystal at rev-vdW-DF2's lattice (a = 3.698, b = 14.789, c = 3.674 Å), and is 8.9 Å thick, with its lowest 56% of atoms held and Si outermost. In rev-vdW-DF2 it had the lowest surface energy, by only 2.8%, of 36 endings of 9 low-index faces that aren't polar, each in its smallest cell, at chemical potentials midway between those of the film's equilibria with its two neighbouring solids. In rev-vdW-DF2's tests of this slab with Cl, CO and an adatom, a finer k-mesh than the energies' moved an energy of adsorption by up to 0.02 eV (1.3%), a wider cell (where the site was the same) by 0.03 eV (2.3%), and more held layers by 0.10 eV (7.1%), where the percentages are of those energies' mean size. By rev-vdW-DF2's static energies this ending would take up more Si even at the film's Si-poor limit, so a lone fragment here binds to a face that would probably be partly covered.", "method": "Plane-wave PAW DFT in our DFT code. rev-vdW-DF2 made the structures and vibrations, from starts that learned potentials proposed, and r²SCAN+rVV10, optB88-vdW and RPBE are single points on those structures. optB88-vdW is close kin to rev-vdW-DF2, so their agreement shows little. RPBE has no dispersion, so it binds large fragments too weakly, to the slab and to each other. A star marks what is adsorbed. Energies are electronic, with no zero-point energy unless they say so. PET-MAD ran with D3 dispersion. The slab is Zr18Si36, with its lowest 30 atoms held, in a cell of 0.92 nm² by 25 Å, with a dipole correction. Its k-mesh is 2×2 shifted for structures and 3×3 for energies, which are extrapolated from a Gaussian smearing of 0.2 eV. Each energy had a search for lower electronic states. rev-vdW-DF2's also tested for a magnet, and the other methods have spin only where it found one. Each layer is the lowest that was found with every copy whole and touching the slab, and with no atom of the slab over about 1.8 Å from its site. It has to repeat with the cell, so an order that doesn't fit is missed. Copies may not come within bonding distance, of about 1.25 single bonds, except by metal, Si or B atoms, or as bare P. Nothing here tests a layer against breaking up, or against a compound of the film.", "known_errors": ["Against 9 binding energies of H, O and small molecules on Ru, Rh and Ir, derived from measurements, the mean absolute error was 0.33 eV (29% of the mean size) in rev-vdW-DF2, 0.49 (43%) in r²SCAN+rVV10, 0.33 (29%) in optB88-vdW and 0.29 (25%) in RPBE. In rev-vdW-DF2, all of them were too strong. RPBE's error is mostly that of NH₃ and two alkanes, which it binds too weakly or not at all. In rev-vdW-DF2, 7 differences between them of over 0.2 eV (0.61 on average) were 25% off, and 100% had the right sign. So rev-vdW-DF2 missed our pass mark (0.2 eV and 25%, with differences under 50% off and 85% right in sign). Trends between faces are barely tested. No measured case had a halogen, a precursor or a large ligand, or was on Mo or a compound.", "Against the 7 densest layers seen in vacuum on Ru and Rh, the mean absolute error was 0.10 of a layer (17% of the mean size) in rev-vdW-DF2, 0.14 (23%) in r²SCAN+rVV10, 0.10 (17%) in optB88-vdW and 0.08 (14%) in RPBE. Ours end where one more molecule binds by under 30 kT, partly at assumed temperatures, and Cl's and Br's were 56% and 31% too dense in rev-vdW-DF2, though slow sticking may limit the measured ones. Against 2 measured falls of binding with coverage on Ru, the mean absolute error was 0.18 eV (41% of the mean size) in rev-vdW-DF2, 0.15 (34%) in r²SCAN+rVV10, 0.18 (40%) in optB88-vdW and 0.07 (16%) in RPBE. So rev-vdW-DF2 met our pass mark (20% in the layers, and 0.2 eV and 50% in the falls). No measured case was of a large ligand, or on Mo or a compound.", "For 42 random fragments and faces, a search twice as long from another seed differed by 0.010 eV a copy on average over 216 counts (4% of their mean change with coverage), and 0.24 at worst, where no atom of the slab had moved by over 0.8 Å. Where one had, it was 0.037 eV a copy on average over 69 counts (11% of their mean change with coverage), and 0.23 at worst.", "In 54 random cases with no spin in the narrower cells, VASP's r²SCAN+rVV10 gave the changes in a copy's mean energy with coverage within 0.011 eV of this program's on average (2.4% of their mean size), and 0.05 eV at worst."], "search": "At each count the learned potential PET-MAD began 64 to 128 relaxations, of ordered and random arrangements and of changes to the lowest. Another learned potential also ranked the lowest, with short anneals. DFT relaxed up to 4 of each count, and a lower one may exist.", "reaction": "CH4(g) → CH* + 1.5 H2(g)", "how_to_read": "A further copy's energy is the mean for those added since the row before. Structures have z from the clean slab's highest atom. Distances between copies leave out H. Only the last listed copy vibrates, with everything else still, and it needn't be a typical one.", "clean_face_in_rev-vdW-DF2": {"sides_Å": [[9.95, 0.0], [-3.76, 9.21]], "repeats_of_its_smallest_cell": 3, "work_function_eV": 4.95, "highest_atoms_Å": "Si 7.22 1.83 -2.34; Si -0.66 4.90 -2.34; Si 1.40 7.97 -2.34; Si 4.32 6.01 -1.93; Si -3.57 9.08 -1.93; Si 2.26 2.94 -1.93; Zr 6.62 4.46 -1.29; Zr -1.27 7.53 -1.29; Zr 4.56 1.40 -1.29; Zr -0.40 2.49 -1.06; Zr 1.67 5.56 -1.06; Zr 3.73 8.63 -1.06; Si 3.88 4.08 -0.41; Si 5.93 7.15 -0.41; Si 1.81 1.01 -0.41; Si 7.02 1.96 0.00; Si -0.86 5.03 0.00; Si 1.20 8.10 0.00"}, "layers": [{"copies": 1, "per_nm²": 1.1, "each_further_copy_eV": {"rev-vdW-DF2": 0.69, "r²SCAN+rVV10": 0.73, "optB88-vdW": 0.7, "RPBE": 1.05, "range": "0.36 eV, 45% of their mean size (0.04 eV without RPBE)", "signs": "agree"}, "in_rev-vdW-DF2": {"copies_by_their_bonds": {"C to 2 Si and 2 Zr": 1}, "bonds_to_the_slab_Å": {"C–Si": "1.88 to 1.92", "C–Zr": "2.51"}, "mean_bader_charge_e": -1.77, "work_function_eV": 4.65, "largest_move_of_a_slab_atom_Å": 0.13, "the_last_copy's_wavenumbers_cm-1": "252 431 626 650 914 2967", "structure_Å": "C 3.28 0.02 0.34; H 3.19 0.08 1.44"}}, {"copies": 4, "per_nm²": 4.4, "each_further_copy_eV": {"rev-vdW-DF2": 0.93, "r²SCAN+rVV10": 1.01, "optB88-vdW": 0.93, "RPBE": 1.32, "range": "0.39 eV, 37% of their mean size (0.08 eV without RPBE)", "signs": "agree"}, "mean_of_all_copies_eV": {"rev-vdW-DF2": 0.87, "r²SCAN+rVV10": 0.94, "optB88-vdW": 0.87, "RPBE": 1.25}, "in_rev-vdW-DF2": {"copies_by_their_bonds": {"C to 2 Si and 2 Zr": 3, "C to 1 Si and 2 Zr": 1}, "bonds_to_the_slab_Å": {"C–Si": "1.78 to 1.92", "C–Zr": "2.35 to 2.55"}, "to_the_nearest_other_copy_Å": "3.55 to 3.64", "mean_bader_charge_e": -1.72, "work_function_eV": 4.21, "largest_move_of_a_slab_atom_Å": 0.26, "the_last_copy_is_bonded": "C to 2 Si and 2 Zr", "the_last_copy's_wavenumbers_cm-1": "239 451 644 674 895 2960", "structure_Å": "C 3.26 0.00 0.33; H 3.18 0.05 1.43; C 8.22 1.16 0.56; H 8.55 0.94 1.58; C 7.41 6.19 0.33; H 7.34 6.25 1.43; C 5.28 3.14 0.38; H 5.19 3.20 1.48"}}, {"copies": 6, "per_nm²": 6.6, "each_further_copy_eV": {"rev-vdW-DF2": 1.71, "r²SCAN+rVV10": 1.83, "optB88-vdW": 1.68, "RPBE": 2.12, "range": "0.44 eV, 24% of their mean size (0.15 eV without RPBE)", "signs": "agree"}, "mean_of_all_copies_eV": {"rev-vdW-DF2": 1.15, "r²SCAN+rVV10": 1.24, "optB88-vdW": 1.14, "RPBE": 1.54}, "in_rev-vdW-DF2": {"copies_by_their_bonds": {"C to 2 Si and 2 Zr": 3, "C to 1 Si and 2 Zr": 3}, "bonds_to_the_slab_Å": {"C–Si": "1.79 to 1.87", "C–Zr": "2.34 to 2.53"}, "to_the_nearest_other_copy_Å": "3.54 to 3.55", "mean_bader_charge_e": -1.67, "work_function_eV": 4.11, "largest_move_of_a_slab_atom_Å": 0.24, "the_last_copy_is_bonded": "C to 2 Si and 2 Zr", "the_last_copy's_wavenumbers_cm-1": "246 456 638 675 885 2963", "structure_Å": "C 7.36 6.19 0.38; H 7.29 6.24 1.48; C 2.42 7.28 0.53; H 2.78 7.04 1.54; C 0.36 4.21 0.53; H 0.72 3.97 1.54; C 8.24 1.15 0.53; H 8.60 0.90 1.54; C 5.30 3.12 0.38; H 5.22 3.17 1.48; C 3.24 0.05 0.38; H 3.16 0.10 1.48"}}, {"copies": 8, "per_nm²": 8.7, "mean_of_all_copies_eV": {"rev-vdW-DF2": 1.43, "r²SCAN+rVV10": 1.52, "optB88-vdW": 1.42, "RPBE": 1.83}, "in_rev-vdW-DF2": {"copies_by_their_bonds": {"C to 2 Si and 2 Zr": 6, "C to 2 Si and 1 Zr": 1, "C to 1 Si and 2 Zr": 1}, "bonds_to_the_slab_Å": {"C–Si": "1.80 to 2.11", "C–Zr": "2.17 to 2.85"}, "to_the_nearest_other_copy_Å": "2.80 to 3.13", "mean_bader_charge_e": -1.74, "work_function_eV": 3.99, "largest_move_of_a_slab_atom_Å": 0.95, "the_last_copy_is_bonded": "C to 2 Si and 2 Zr", "the_last_copy's_wavenumbers_cm-1": "308 433 576 637 877 2914", "structure_Å": "C 5.01 3.18 0.25; H 5.03 3.26 1.36; C 7.88 3.41 0.53; H 7.87 3.42 1.64; C -0.17 0.12 0.64; H -0.37 0.40 1.69; C 5.18 6.50 -0.40; H 4.56 6.14 0.45; C -1.94 6.68 0.85; H -1.36 7.21 1.62; C 0.54 4.43 0.64; H 0.68 3.90 1.59; C 6.21 0.39 0.53; H 6.13 0.42 1.63; C -0.54 9.42 0.22; H -0.46 9.47 1.32"}}, {"copies": 10, "per_nm²": 10.9, "mean_of_all_copies_eV": {"rev-vdW-DF2": 1.58, "r²SCAN+rVV10": 1.66, "optB88-vdW": 1.57, "RPBE": 2.01}, "in_rev-vdW-DF2": {"copies_by_their_bonds": {"C to 2 Si and 2 Zr": 6, "C to 1 Si and 2 Zr": 2, "C to 2 Si and 1 Zr": 2}, "bonds_to_the_slab_Å": {"C–Si": "1.80 to 1.93", "C–Zr": "2.19 to 2.81"}, "to_the_nearest_other_copy_Å": "2.78 to 3.11", "mean_bader_charge_e": -1.77, "work_function_eV": 3.92, "largest_move_of_a_slab_atom_Å": 1.04, "the_last_copy_is_bonded": "C to 1 Si and 2 Zr", "the_last_copy's_wavenumbers_cm-1": "236 486 526 626 709 2987", "structure_Å": "C 2.21 1.90 -0.43; H 2.33 2.66 0.36; C 8.03 3.24 0.54; H 8.04 3.32 1.65; C 2.37 7.02 0.49; H 2.80 6.85 1.49; C -2.31 6.21 0.40; H -2.43 6.26 1.50; C 10.02 0.05 0.87; H 9.68 0.14 1.91; C 5.03 3.37 0.22; H 4.82 3.33 1.31; C -0.55 8.50 0.96; H -0.81 7.74 1.70; C 5.04 6.60 -0.51; H 4.52 6.17 0.36; C 6.06 0.62 0.54; H 5.98 0.63 1.65; C 0.67 4.36 0.56; H 0.92 4.07 1.59"}}], "denser_layers": "With 11 copies PET-MAD's relaxations left no such layer: two copies came within bonding distance (32 starts). DFT didn't try that count. So the last row is where the search ended, and a real layer may saturate before or after it.", "whether_the_methods_agree_on_further_copies": {"margin_eV": 0.05, "on_each_member's_sign": {"agree": 3, "disagree": 0}, "on_each_pair's_order": {"agree": 3, "disagree": 0}}, "doubts": ["Some of these results are doubtful; see the notes after them."], "notes_on_the_results": {"doubts": ["With 8, 10 in the cell, atoms of the slab move by up to 1.0 Å, which the listed structures don't show. So those energies include a lifting of atoms or a rebuilding of the face, which wasn't searched for itself. They can lie several eV a cell above the lowest, so no further copy's energy is listed between such a row and the next."]}, "run_times": ["a search for a fragment's layers with the learned potential PET-MAD (78 atoms): 911 s on 16 vCPUs (AMD EPYC).", "anneals by molecular dynamics, and relaxations with a learned potential, and not DFT, 5 runs (56 to 74 atoms): 41 to 127 s each on one shared H100.", "relaxations with a learned potential, and not DFT, 5 runs (56 to 74 atoms): 1 s each on one shared H100.", "rev-vdW-DF2 relaxation of a slab in our DFT code, 16 runs (54 to 74 atoms): 18 to 191 s each on 16 vCPUs (AMD EPYC, Intel Xeon).", "rev-vdW-DF2 single point on a slab in our DFT code, with a search for lower electronic states, 7 runs (54 to 74 atoms): 11 to 285 s each on 16 vCPUs (AMD EPYC, Intel Xeon).", "r²SCAN+rVV10 single point on a slab in our DFT code, with a search for lower electronic states, 6 runs (54 to 74 atoms): 55 to 298 s each on 16 vCPUs (AMD EPYC, Intel Xeon).", "optB88-vdW single point on a slab in our DFT code, with a search for lower electronic states, 6 runs (54 to 74 atoms): 18 to 68 s each on 16 vCPUs (AMD EPYC, Intel Xeon).", "RPBE single point on a slab in our DFT code, with a search for lower electronic states, 6 runs (54 to 74 atoms): 15 to 41 s each on 16 vCPUs (AMD EPYC, Intel Xeon).", "rev-vdW-DF2 force constants of an adsorbate by finite differences in our DFT code, 5 runs (56 to 74 atoms): 89 to 455 s each on 16 vCPUs (AMD EPYC, Intel Xeon)."]}